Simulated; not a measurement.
{"formula": "Co2Ni", "space_group": "C2/m", "property": "band gap", "method": {"name": "HSE06, without phonons or spin–orbit coupling", "program": "dft", "known_error": "In our tests HSE06 closed several narrow gaps, of up to 0.3 eV, and an optical one of 0.75 eV. A zero can also be false where the real crystal has a lower symmetry."}, "notes": ["The remaining notes are on the crystal's structure and ground state.", "r²SCAN puts the magnetic metals Cr, Fe and Co too low in energy beside many of their compounds, so one that has been made can seem unstable, most of all where that element is among its competing phases.", "r²SCAN can give a metal moments that are too large, or that the real one lacks, and can choose the wrong order."], "values": {"band_gap_eV": 0.0}, "structure": {"cell": {"a": 7.858, "b": 3.469, "c": 4.955, "beta": 108.91}, "sites": [["Co", "2a", 0, 0, 0], ["Co", "2c", 0, 0, 0.5], ["Co", "4i", 0.3338, 0, 0.1668], ["Ni", "4i", 0.3313, 0, 0.6644]], "relaxed_in": "r²SCAN", "starting_structure": "a calculated one from the Alexandria database"}, "ground_state": {"method": "r²SCAN", "program": "dft", "energy_above_hull_meV_per_atom": 23, "band_gap_eV": 0.0, "magnetic_order": "ferromagnetic"}, "notes_on_the_results": {"notes": ["Neither spin has a gap at the Fermi level in HSE06.", "The remaining notes are on the crystal's structure and ground state.", "Another structure of this formula, one from Alexandria in space group Cmcm, lies 8 meV per atom below the crystal."]}, "run_times": {"this_property": ["HSE06 single point with band energies (6 atoms, 288 k-points, bands at 10 k-points, spin-polarised): 65 s on 16 vCPUs (AMD EPYC).", "HSE06 single point (6 atoms, 288 k-points, spin-polarised): 37 s on 16 vCPUs (AMD EPYC).", "Together these used 27 vCPU-minutes."]}}